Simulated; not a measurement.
{"molecule": "BMe2(NHtBu)", "what": "The cross section and rate for the ionisation of (tert-butylamino)dimethylborane by electrons, with its polarisability, in the gas", "formula": "C6H16BN", "ligands": {"Me": "methyl", "NHtBu": "tert-butylamido"}, "about": "Each species is calculated as one molecule in vacuum, in its lowest form found. Molecules are chosen to fill series, and some have never been made.", "series": ["The ions of MMe2(NHtBu), in the gas", "The ions of B(NHtBu)X2, in the gas", "The ions of BMe2X, in the gas"], "method": {"structure": "The lowest form found of the neutral, a singlet, from starts that the learned potential OrbMol-v2 proposed. It was relaxed in ωB97X-D3(BJ), in PySCF.", "cross_section": "The binary-encounter-Bethe (BEB) model of Kim and Rudd (Phys. Rev. A 50, 3954), a formula with no fitted constant, on the binding and kinetic energies of Hartree–Fock orbitals from PySCF 2.15.1. Those are in def2-TZVP. The level with the largest share (100%) of the orbital that ωB97X-D3(BJ)'s ion lacks is moved to ωB97M-V's vertical ionisation energy, as is any that lies above that, and the others keep Hartree–Fock's energies, which are often too deep. The rates depend strongly on those levels, so they're rougher than the peak. It's the total over all the ions that a collision gives, but leaves out excitation followed by autoionisation. Orbitals of like energies are listed together.", "on_G₀W₀'s_levels": "The same sum, on ωB97X-D3(BJ)'s orbitals in that basis, with their binding energies from PySCF's G₀W₀ (density-fitted, by analytic continuation), and with no level moved. Each estimates a band of the photoelectron spectrum, without spin–orbit coupling, though beyond about 20 eV a real band often breaks up into satellites. Levels that DFT puts deeper than 40 eV only keep DFT's energies, and are marked so. A level's make-up is Löwdin's, in the free atoms' orbitals.", "dipole_and_polarisability": "ωB97M-V without its VV10 term, in PySCF, with all electrons in x2c-TZVPPall and diffuse functions. The polarisability is the electronic part alone, from the dipole in small static fields."}, "checks_against_measurements": ["On 13 measured peak cross sections of main-group molecules (etchants, CO2 and halides of Si, Ga, Ge and Sn), BEB on Hartree–Fock's levels is off by a mean of 1.54 Å² (20.6%), and it misses the limits that were set beforehand (20% in values, 50% in their differences, and 85% of those with the right sign). Its mean signed error is -9.8%, and its largest is 3.71 Å². Its differences between related molecules are 38% off, and 10 of the 11 that are clearly not zero have the right sign. On those 13, BEB on G₀W₀'s levels is off by 22.7%, and misses the limits too. On 7 more (alcohols, oxides of nitrogen and C2H2), which are too few to judge, the two are off by 12.5% and 20.6%, or 16.1% and 19.5% with a rough value for SiMe4.", "The rates, and the cross sections away from the peak, aren't checked.", "On 240 measured photoelectron bands up to 20 eV, of 50 small closed-shell molecules with no metal (matched in order), G₀W₀ is off by a mean of 0.24 eV (1.6%) and at most 1.0 eV, which passes the limit of 3% that was set beforehand. On 58 measured first bands of closed shells, many with heavy atoms, G₀W₀ is off by a mean of 0.15 eV (1.3%) and at most 0.5 eV, which passes the limit of 3% that was set beforehand. Radicals' aren't checked.", "On 16 measured polarisabilities (of hydrides, halides, three metallocenes and OsO4), ωB97M-V is off by a mean of 0.31 Å³ (3.6%), which passes the limit of 6% that was set beforehand, as do its trends. It had no case like this one, so this counts as unchecked."], "vertical_ionisation_energy_eV": {"ωB97M-V": 9.28, "PBE0-D3(BJ)": 9.08, "r²SCAN-D4": 8.97, "B2GP-PLYP-D3(BJ)": 9.3, "CCSD(T)": 9.41}, "Hartree–Fock_orbitals_[binding_eV,kinetic_eV,electrons]": [[10.5, 40.9, 2, "moved to the ionisation energy"], [11.6, 34.1, 2], [12.3, 36.6, 2], [13.1, 33.6, 4], [14.0, 27.8, 6], [14.3, 29.5, 2], [14.6, 26.0, 2], [14.7, 30.1, 2], [15.2, 25.8, 4], [16.1, 26.3, 2], [16.6, 26.6, 2], [17.4, 29.3, 2], [18.5, 35.9, 2], [20.8, 38.1, 2], [24.6, 33.9, 2], [25.5, 34.1, 6], [28.3, 40.3, 2], [32.5, 45.1, 2], [206.0, 296.6, 2], [305.1, 435.9, 12], [422.7, 601.8, 2]], "BEB_cross_section_Å²": {"10 eV": 0.096, "12 eV": 0.407, "15 eV": 1.77, "20 eV": 6.27, "30 eV": 13.1, "50 eV": 18.9, "70 eV": 20.2, "100 eV": 19.8, "200 eV": 15.7, "500 eV": 9.2, "1000 eV": 5.57}, "its_peak": {"eV": 76, "Å²": 20.3}, "BEB_rate_coefficient_for_Maxwellian_electrons_m³_per_s": {"kT = 2 eV": {"value": 3.2e-16, "with_the_methods'_highest_and_lowest_ionisation_energies": [3e-16, 3.5e-16]}, "kT = 3 eV": {"value": 2.9e-15, "with_the_methods'_highest_and_lowest_ionisation_energies": [2.9e-15, 3.1e-15]}, "kT = 5 eV": {"value": 2.2e-14, "with_the_methods'_highest_and_lowest_ionisation_energies": [2.2e-14, 2.2e-14]}, "kT = 10 eV": {"value": 1.3e-13, "with_the_methods'_highest_and_lowest_ionisation_energies": [1.3e-13, 1.3e-13]}}, "on_G₀W₀'s_levels": {"G₀W₀_levels_[binding_eV,kinetic_eV,electrons,make-up]": [[9.6, 41.7, 2, "64% N 2p"], [10.8, 34.7, 2, "61% C 2p"], [11.5, 37.6, 2, "62% C 2p, 22% H 1s"], [12.3, 34.3, 4, "60% C 2p, 26% H 1s"], [13.2, 28.5, 6, "57% C 2p, 39% H 1s"], [13.5, 30.5, 2, "55% C 2p, 34% H 1s"], [13.8, 26.7, 2, "60% C 2p, 36% H 1s"], [13.8, 31.4, 2, "56% C 2p, 31% H 1s"], [14.3, 26.0, 4, "57% C 2p, 30% H 1s"], [15.1, 27.0, 2, "60% C 2p, 28% H 1s"], [15.4, 27.2, 2, "65% C 2p, 25% H 1s"], [16.2, 30.0, 2, "58% C 2p, 21% H 1s"], [16.9, 36.2, 2, "46% N 2p, 21% C 2p"], [18.7, 39.1, 2, "24% C 2p, 23% C 2s"], [21.7, 34.8, 2, "49% C 2s, 35% H 1s"], [22.5, 34.8, 6, "47% C 2s, 33% H 1s"], [24.5, 41.5, 2, "39% C 2s, 20% H 1s"], [27.7, 45.3, 2, "38% N 2s, 28% C 2s"], [185.6, 296.1, 2, "99% B 1s", "DFT's"], [279.2, 435.5, 12, "99% C 1s", "DFT's"], [391.7, 601.3, 2, "100% N 1s", "DFT's"]], "BEB_cross_section_Å²": {"10 eV": 0.0497, "12 eV": 0.472, "15 eV": 2.55, "20 eV": 7.78, "30 eV": 15.3, "50 eV": 21.4, "70 eV": 22.6, "100 eV": 21.9, "200 eV": 17.2, "500 eV": 10.0, "1000 eV": 6.05}, "its_peak": {"eV": 72, "Å²": 22.6}, "BEB_rate_coefficient_for_Maxwellian_electrons_m³_per_s": {"kT = 2 eV": 3.9e-16, "kT = 3 eV": 3.7e-15, "kT = 5 eV": 2.7e-14, "kT = 10 eV": 1.5e-13}, "agreement": "Its first level, at 9.59 eV, is 3% above ωB97M-V's vertical ionisation energy. Its peak is 12% above that on Hartree–Fock's levels, and its rate at kT = 3 eV is 26% above theirs."}, "in_ωB97M-V": {"dipole_moment_D": 1.38, "mean_polarisability_Å³": 14.8}, "atoms_in_ωB97X-D3(BJ)_Å": "B 0.000 0.000 0.000; C -0.029 0.783 1.381; H 0.987 0.764 1.818; H -0.263 1.848 1.217; H -0.716 0.401 2.147; C 0.605 0.749 -1.265; H -0.022 1.620 -1.526; H 1.605 1.157 -1.039; H 0.694 0.121 -2.167; C -2.443 -1.810 1.196; C -1.060 -2.296 0.736; C -0.142 -2.543 1.942; C -1.225 -3.609 -0.039; N -0.451 -1.318 -0.185; H -2.370 -0.860 1.743; H -2.916 -2.552 1.860; H -3.099 -1.652 0.327; H 0.003 -1.628 2.532; H 0.846 -2.890 1.602; H -0.573 -3.311 2.604; H -1.874 -3.466 -0.918; H -0.247 -3.983 -0.385; H -1.681 -4.384 0.596; H -0.352 -1.682 -1.120", "run_times": ["ωB97X-D3(BJ) relaxations of a neutral species, with its vibrations, and its single points in four functionals and with spin–orbit coupling, and its ions at that structure, its Hartree–Fock orbitals and its dipole in small fields, in PySCF (24 atoms): 978 s on 8 vCPUs (AMD EPYC).", "ωB97X-D3(BJ) single points of a neutral and its cation, with the neutral's Hartree–Fock orbitals and G0W0 levels, in PySCF (24 atoms): 128 s on 8 vCPUs (AMD EPYC)."]}